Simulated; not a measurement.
{"formula": "Ra2NiCoS4", "space_group": "P4mm", "property": "relaxed structure and formation energy", "method": {"name": "r²SCAN", "program": "our DFT code", "known_error": "On magnetic metals in our tests, it missed measured formation enthalpies by 0.08 eV per atom and volumes by 2% on average."}, "notes": ["DFT took every step of the relaxation. No distortion of lower symmetry was looked for, except any that an order of spins or orbitals brings, so the crystal may be unstable against one.", "The values with spin–orbit coupling rest on a further run, with no atom moved and the spins started along c. All the others leave it out. In our tests on six compounds, our DFT code and VASP differed by 0.01 eV per atom on average in the coupling's effect on the formation energy.", "The hull is built from a list of measured and predicted phases of these elements, in the same method. Most of those were relaxed by a learned potential and then loosely by DFT, which in a few left the potential's cell as it was.", "In our tests the cohesive energies of 22 transition metals missed by 0.4 eV per atom on average, and a compound carries its elements' errors in proportion.", "A label such as Ra1 counts that element's sites, in the structure's order.", "Our list of phases has no other structure of this formula, so none was compared.", "Nearly all the compounds of Ra from which the hull is built are copies of like elements' compounds, so a missing competing phase is likelier than usual.", "Radium has no stable isotope, so this crystal is radioactive.", "r²SCAN can give a metal moments that are too large, or that the real one lacks, and can choose the wrong order."], "caution": "Some of these results are doubtful; see the notes after them.", "structure": {"cell": {"a": 4.619, "c": 9.038}, "sites": [["Ra", "1a", 0, 0, 0], ["Ra", "1b", 0.5, 0.5, 0.3961], ["Ni", "1a", 0, 0, 0.6136], ["Co", "1b", 0.5, 0.5, 0.7814], ["S", "1a", 0, 0, 0.3569], ["S", "1b", 0.5, 0.5, 0.0356], ["S", "2c", 0.5, 0, 0.6929]], "relaxed_in": "r²SCAN", "before_relaxation": {"source": "a guess, made by putting other elements into another crystal's structure, with its cell estimated from like compounds, by learned potentials and a fit to DFT's volumes", "space_group": "P4mm", "cell": {"a": 4.609, "c": 9.175}, "sites": [["Ra", "1a", 0, 0, 0], ["Ra", "1b", 0.5, 0.5, 0.3948], ["Ni", "1a", 0, 0, 0.6098], ["Co", "1b", 0.5, 0.5, 0.7871], ["S", "1a", 0, 0, 0.3509], ["S", "1b", 0.5, 0.5, 0.0379], ["S", "2c", 0.5, 0, 0.6912]]}}, "values": {"formation_energy_eV_per_atom": -1.358, "energy_above_hull_meV_per_atom": 29, "cohesive_energy_eV_per_atom": 4.37, "band_gap_eV": 0.0, "states_at_fermi_level_per_eV_per_atom": 0.17, "unenhanced_sommerfeld_coefficient_mJ_per_K2_per_mol_of_atoms": 0.39, "density_g_per_cm3": 6.01, "volume_Å3_per_atom": 24.1, "magnetic_order": "antiferromagnetic", "kind_of_order_is_decided_in_this_method": true, "net_moment_μB_per_formula_unit": 0.0, "formation_energy_with_spin_orbit_eV_per_atom": -1.316, "band_gap_with_spin_orbit_eV": 0.0, "states_at_fermi_level_with_spin_orbit_per_eV_per_atom": 0.29, "dimensions_of_bonding": 3, "is_polar": true, "nearest_neighbours_Å": {"Co–S": 2.3, "Ni–S": 2.32, "Ra–S": 3.23}, "neighbours": {"Ra1": "9 S (1 at 3.23, 4 at 3.28 and 4 at 3.61 Å) and 1 Ni at 3.49 Å", "Ra2": "9 S (1 at 3.26, 4 at 3.29 and 4 at 3.54 Å) and 1 Co at 3.48 Å", "Ni": "5 S (1 at 2.32 and 4 at 2.42 Å) [NiS₅ square pyramid]", "Co": "5 S (1 at 2.30 and 4 at 2.44 Å) [CoS₅ square pyramid]", "S1": "1 Ni at 2.32 Å and 5 Ra (1 at 3.23 and 4 at 3.29 Å)", "S2": "1 Co at 2.30 Å and 5 Ra (1 at 3.26 and 4 at 3.28 Å)", "S3": "2 Ni at 2.42 Å, 2 Co at 2.44 Å and 4 Ra (2 at 3.54 and 2 at 3.61 Å)"}, "shortest_distances_of_other_pairs_Å": {"Ni–Co": 3.6}, "lowest_mixture_of_other_formulas": [{"formula": "Ra2CoS3", "space_group": "Pnma", "share_of_atoms": 0.75, "formation_energy_eV_per_atom": -1.687, "structure_is_by_analogy": true}, {"formula": "NiS", "space_group": "P6_3/mmc", "share_of_atoms": 0.25, "formation_energy_eV_per_atom": -0.486}], "energy_above_that_mixture_meV_per_atom": 29}, "notes_on_the_results": {"notes": ["The states at the Fermi level are averaged over about 0.1 eV. Its bands overlap so little that this average may be what gives it most of them, so they and the Sommerfeld coefficient are only rough.", "Through its 9 S, Ra1 shares faces with 4 Ra, 1 Ni and 4 Co, edges with 8 Ra, and corners with 4 Ra and 5 Ni. Through its 9 S, Ra2 shares faces with 4 Ra, 4 Ni and 1 Co, edges with 8 Ra, and corners with 4 Ra and 5 Co. Through its 5 S, Ni shares faces with 5 Ra, edges with 4 Co, and corners with 5 Ra and 4 Ni (Ni–S–Ni 146°). Through its 5 S, Co shares faces with 5 Ra, edges with 4 Ni, and corners with 5 Ra and 4 Co (Co–S–Co 142°).", "The formation energy is relative to bcc Ra, ferromagnetic fcc Ni, ferromagnetic fcc Co (lower in r²SCAN than its usual form) and orthorhombic S₈.", "The relaxed crystal is itself among the listed phases, one built by analogy with a form of Ba₂NiCoS₄.", "It has no gap, as the valence and conduction bands overlap, by at least 0.15 eV.", "With spin–orbit coupling it has no gap, as the valence and conduction bands overlap by at least 0.10 eV. Without it there is none, as they overlap by at least 0.15 eV. The two overlaps come from different k-points, so a change in them needn't all be the coupling's.", "Its bands, in r²SCAN, touch or overlap only slightly, and that functional can close a real gap."]}, "run_times": {"relaxation_and_ground_state": ["Our DFT code, r²SCAN single point, 9 runs: from 30 s (8 atoms, 192 k-points, light settings) to 6.3 min (8 atoms, 192 k-points, spin-polarised, light settings) on 4 vCPUs (Intel Xeon), summing to 22 min.", "Our DFT code, r²SCAN single point, 5 runs (spin-polarised): from 1.7 min (16 atoms, 96 k-points, light settings) to 2.7 min (16 atoms, 240 k-points) on 16 vCPUs (Intel Xeon), summing to 10 min.", "Our DFT code, r²SCAN relaxation, 3 runs (spin-polarised): from 1.7 min (8 atoms, 192 k-points, 6 steps) to 4.8 min (8 atoms, 486 k-points, 5 steps) on 16 vCPUs (Intel Xeon), summing to 9.1 min.", "Our DFT code, r²SCAN single point with band energies, 2 runs (16 atoms, 240 k-points, spin-polarised): 5.1 min (bands at 126 k-points) and 6.5 min (bands at 25 k-points) on 16 vCPUs (Intel Xeon).", "Our DFT code, r²SCAN single point with density of states (16 atoms, 64 k-points, 512-point k-mesh for the density of states, spin-polarised): 3.1 min on 16 vCPUs (Intel Xeon).", "Our DFT code, r²SCAN+SOC single point with density of states (16 atoms, 64 k-points, 512-point k-mesh for the density of states): 30 min on 16 vCPUs (Intel Xeon).", "Our DFT code, r²SCAN+SOC single point with band energies (16 atoms, 64 k-points, bands at 15 k-points): 25 min on 16 vCPUs (Intel Xeon).", "Together these used 25 vCPU-hours."]}}